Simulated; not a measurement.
{"title": "O in place of As, by its depth in GaAs(111)A-2×2", "sort": "surface segregation", "process": "epitaxy on GaAs from the vapour, or its doping, pretreatment or contamination", "equation": "O (deep) + As (shallow) → O (shallow) + As (deep)", "surface": "GaAs(111)A-2×2: one Ga vacancy in each 2×2 unit. It is clean.", "series": [{"series": "surface segregation, as the dopant changes (its sublattice: anion sites; crystal: GaAs; face: (111)A-2×2; cover: none)", "what_changes": "the dopant", "here": "O"}, {"series": "surface segregation, as the face changes (dopant: O; its sublattice: anion sites; crystal: GaAs; cover: none)", "what_changes": "the face", "here": "(111)A-2×2"}], "method": {"slab": "The slab has 10 atomic layers, and was built at the bulk's r²SCAN+rVV10 lattice constants. Its lowest two layers are held, as is the underside's ending of H on three dangling bonds in four. The top's reconstruction and cover were chosen, and weren't tested against others. The dopant was relaxed from the lattice's sites, and from those with four neighbours in the lattice also with one bond stretched. No other form, such as an interstitial, was searched for. For this record DFT relaxed all but the 33 held atoms of the slab's 126 (Ga₅₇As₅₉H₉O), in a periodic cell of 13.83 by 13.83 Å at 60° (1.66 nm²) that is 27.5 Å high.", "dft": "Plane-wave PAW DFT in our DFT code, with a cutoff of 540 eV (around which the plane waves fade out), a 2×2 mesh of k-points shifted from Γ by 0.5 and 0.5 of a step, Gaussian smearing of 0.02 eV and a dipole correction. Structures were converged on r²SCAN+rVV10's own forces, to 0.03 eV/Å unless a doubt says otherwise, by our optimiser, in which a learned potential only chooses the next point. Each energy is then a single point with a search for lower electronic states, magnetic ones included. The values in HSE06-D3(BJ), rev-vdW-DF2 and RPBE are such single points on r²SCAN+rVV10's structures, and not those methods' own minima or saddles. RPBE has no dispersion term, so can put a state that dispersion binds, as it does a large adsorbed molecule, far too high.", "search": "Each slab was relaxed by DFT from the built lattice, with no search for rebuilt forms, so a lower form may exist.", "warnings": "The optimiser's points go through the program's interface for dynamics, which can warn of a trajectory's energy whenever the search jumps to an unrelated structure. A real change of electronic state at a given structure shows against its single point, and is then listed as a doubt."}, "known_errors": ["This sort of step missed our check against measurements. Against 6 measured segregation enthalpies on Si(001) and Ge(001), r²SCAN+rVV10 was off by 0.29 eV on average (53% of their mean size), and too low in 4. On the same structures the error was 0.30 eV (53%) in HSE06-D3(BJ), 0.26 eV (47%) in rev-vdW-DF2, 0.28 eV (51%) in RPBE. Of 9 differences over 0.3 eV between those cases, r²SCAN+rVV10 had the right sign in 8, and was off by 0.39 eV (72%) on average. The references are all one laboratory's, from growth that may not have reached equilibrium, and no compound was checked.", "On our structures, mostly of non-metals, VASP's single points repeated 133 of r²SCAN+rVV10's barriers to 0.008 eV on average (1% of their mean size), and 159 reaction energies to 0.012 eV (1%). A finer k-mesh moved such values by under 0.01 eV on average (under 1%), and by 0.17 eV at most.", "Segregation energies can depend more on the k-mesh than that average, where the dopant gives a carrier. A dopant can also give its carrier to the surface's own states, and its energy then needn't have levelled off by the deep reference's layer.", "Energies are electronic ones, extrapolated to no smearing, with no zero-point, thermal or entropy terms and no spin–orbit coupling. They hold for this slab and coverage, and the slab's size wasn't varied for this case."], "doubts": ["Some of these results are doubtful; see the notes after them."], "values": [{"quantity": "segregation energy to the second atomic layer (a fourfold site)", "definition": "The neutral slab's energy with the O atom there, less that with it in the sixth atomic layer, so it's negative where the shallower site is favoured. There is one O atom to 166 Å² of the face, so neither state is the dilute bulk's. Where a layer has several such sites, the lowest counts.", "eV": {"r²SCAN+rVV10": -0.1, "HSE06-D3(BJ)": -0.28, "rev-vdW-DF2": -0.13, "RPBE": -0.16}, "agreement": "The slab's 3 methods with dispersion agree on the sign, and span 0.18 eV. RPBE, without dispersion, has the same sign as r²SCAN+rVV10."}, {"quantity": "segregation energy to the second atomic layer (a threefold site)", "definition": "As for the value before, at this site.", "eV": {"r²SCAN+rVV10": -1.14, "HSE06-D3(BJ)": -1.23, "rev-vdW-DF2": -0.91, "RPBE": -1.03}, "agreement": "The slab's 3 methods with dispersion agree on the sign, and span 0.32 eV, or 28% of r²SCAN+rVV10's value. RPBE, without dispersion, has the same sign as r²SCAN+rVV10."}, {"quantity": "segregation energy to the fourth atomic layer", "definition": "As for the value before, at this site.", "eV": {"r²SCAN+rVV10": 0.01, "HSE06-D3(BJ)": 0.0, "rev-vdW-DF2": 0.01, "RPBE": -0.03}, "agreement": "The slab's 3 methods with dispersion span 0.01 eV."}], "notes": ["rev-vdW-DF2's values are less sure, since the program warned of the state “O in the second atomic layer (a fourfold site)” (changed spin).", "RPBE's values are less sure, since the program warned of the state “O in the second atomic layer (a fourfold site)” (changed spin)."], "states": {"about": "All of these are r²SCAN+rVV10's, unless a key names another method. An atom's number is its place in the cell, and a bonded neighbour is any atom within about 1.3 times the sum of the covalent radii, which at a saddle can be a mere contact. Atoms' moments are Hirshfeld's. A slab's gap and edges are those of the whole thin slab at its k-points, surface states and underside included, so they aren't the material's own. Those points omit Γ, so they can overstate even the slab's gap, and serve only to compare states. The dipole is the whole cell's, and is positive where its positive end is on top.", "each": [{"state": "O in the second atomic layer (a fourfold site)", "formula": "Ga₅₇As₅₉H₉O", "forms_relaxed_by_dft": 2, "bonded_neighbours_Å": {"O14": "Ga26 1.96, Ga2 1.98, Ga4 1.98"}, "bader_charges_e": {"O14": -1.3}, "moments_muB": {"cell": 1.0, "Ga5": 0.41}, "gap_eV": {"r²SCAN+rVV10": 0.48, "HSE06-D3(BJ)": 0.71}, "band_edges_from_the_vacuum_eV": {"r²SCAN+rVV10": {"highest_filled": -3.99, "lowest_empty": -3.51}, "HSE06-D3(BJ)": {"highest_filled": -4.0, "lowest_empty": -3.29}}, "dipole_e_Å": 0.02, "positions_Å": "Ga2 5.98 2.03 20.48; Ga4 9.09 3.82 20.48; O14 7.19 3.52 20.00; Ga26 6.96 3.92 18.10"}, {"state": "O in the second atomic layer (a threefold site)", "formula": "Ga₅₇As₅₉H₉O", "forms_relaxed_by_dft": 1, "bonded_neighbours_Å": {"O13": "Ga3 1.87, Ga25 1.93, Ga4 2.02"}, "bader_charges_e": {"O13": -1.29}, "moments_muB": {"cell": 1.0, "Ga4": 0.44, "As17": 0.17}, "gap_eV": {"r²SCAN+rVV10": 0.73, "HSE06-D3(BJ)": 1.0}, "band_edges_from_the_vacuum_eV": {"r²SCAN+rVV10": {"highest_filled": -4.34, "lowest_empty": -3.61}, "HSE06-D3(BJ)": {"highest_filled": -4.4, "lowest_empty": -3.39}}, "dipole_e_Å": -0.03, "positions_Å": "Ga3 12.48 2.13 20.50; Ga4 9.63 3.63 21.02; O13 10.69 2.26 19.96; Ga25 10.42 2.04 18.07"}, {"state": "O in the fourth atomic layer", "formula": "Ga₅₇As₅₉H₉O", "forms_relaxed_by_dft": 4, "bonded_neighbours_Å": {"O37": "Ga49 1.97, Ga23 1.99, Ga25 2.00"}, "bader_charges_e": {"O37": -1.29}, "moments_muB": {"cell": 1.0, "Ga26": 0.32}, "gap_eV": {"r²SCAN+rVV10": 0.42, "HSE06-D3(BJ)": 0.65}, "band_edges_from_the_vacuum_eV": {"r²SCAN+rVV10": {"highest_filled": -4.11, "lowest_empty": -3.68}, "HSE06-D3(BJ)": {"highest_filled": -4.08, "lowest_empty": -3.43}}, "dipole_e_Å": -0.01, "positions_Å": "Ga23 7.12 0.23 17.92; Ga25 10.07 1.93 17.92; O37 8.31 1.58 17.06; Ga49 8.12 1.91 15.12"}, {"state": "O in the sixth atomic layer", "formula": "Ga₅₇As₅₉H₉O", "forms_relaxed_by_dft": 4, "bonded_neighbours_Å": {"O59": "Ga57 1.98, Ga47 1.98, Ga71 1.98"}, "bader_charges_e": {"O59": -1.3}, "moments_muB": {"cell": 1.0, "Ga49": 0.35}, "gap_eV": {"r²SCAN+rVV10": 0.55, "HSE06-D3(BJ)": 0.8}, "band_edges_from_the_vacuum_eV": {"r²SCAN+rVV10": {"highest_filled": -4.03, "lowest_empty": -3.48}, "HSE06-D3(BJ)": {"highest_filled": -4.02, "lowest_empty": -3.22}}, "dipole_e_Å": 0.0, "positions_Å": "Ga47 11.26 -0.08 14.67; Ga57 8.27 -1.80 14.67; O59 9.49 -0.46 13.87; Ga71 9.26 -0.07 11.94"}]}, "notes_on_the_results": {"doubts": ["The slab is bonded otherwise in the state “O in the second atomic layer (a fourfold site)” than in “O in the sixth atomic layer” (Ga49–As59 formed, and Ga5–O14 parted), so the energy between them includes that rebuilding.", "The slab is bonded otherwise in the state “O in the second atomic layer (a threefold site)” than in “O in the sixth atomic layer” (Ga49–As59 formed), so the energy between them includes that rebuilding.", "The slab is bonded otherwise in the state “O in the fourth atomic layer” than in “O in the sixth atomic layer” (Ga49–As59 formed, and Ga26–O37 parted), so the energy between them includes that rebuilding."]}, "run_times": ["r²SCAN+rVV10 relaxation in our DFT code, with the learned potential PET-MAD choosing the steps, 11 runs (126 atoms): 3,248 to 9,497 s each on 32 vCPUs (AMD EPYC, Intel Xeon).", "r²SCAN+rVV10 single point in our DFT code, with a search for lower electronic states, 11 runs (126 atoms): 227 to 843 s each on 32 vCPUs (AMD EPYC, Intel Xeon).", "rev-vdW-DF2 single point in our DFT code, with a search for lower electronic states, 4 runs (126 atoms): 241 to 795 s each on 32 vCPUs (AMD EPYC, Intel Xeon).", "RPBE single point in our DFT code, with a search for lower electronic states, 4 runs (126 atoms): 191 to 583 s each on 32 vCPUs (AMD EPYC, Intel Xeon).", "HSE06-D3(BJ) single point in our DFT code, with a search for lower electronic states, 4 runs (126 atoms): 45 to 60 s each on one H100."]}